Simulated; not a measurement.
{"formula": "CaIrZnSi2", "space_group": "I-4m2", "property": "plasma frequency and Fermi velocity", "method": {"name": "r²SCAN", "program": "The DFT code and BoltzTraP2 26.3.1", "known_error": "In our tests on 28 metals, its plasma frequencies missed the measured ones by 13% in the median and were mostly too high, most of all in the magnets Fe and FeSn, at 1.7 and 2.6 times the measured."}, "notes": ["BoltzTraP2 interpolated the bands from 264 irreducible k-points. The sums over the Fermi surface are at 300 K, without spin–orbit coupling. The plasma frequency is Drude's, unscreened. All electrons are taken to have one mean free path λ, which isn't calculated. Correlations that make electrons heavier are left out."], "values": {"plasma_frequency_eV": 4.4, "rms_fermi_velocity_1e5_m_per_s": 5.01, "resistivity_times_mean_free_path_1e-16_ohm_m2": 14.1, "lowest_plasma_frequency_eV": 3.97, "highest_plasma_frequency_eV": 4.6, "resistivity_times_mean_free_path_along_best_axis_1e-16_ohm_m2": 13.2, "resistivity_times_mean_free_path_along_worst_axis_1e-16_ohm_m2": 16.2}, "structure": {"cell": {"a": 4.06, "c": 10.222}, "sites": [["Ca", "2a", 0, 0, 0], ["Ir", "2c", 0, 0.5, 0.25], ["Zn", "2d", 0, 0.5, 0.75], ["Si", "4e", 0, 0, 0.3824]], "relaxed_in": "r²SCAN", "starting_structure": "a calculated one from the Open Quantum Materials Database"}, "ground_state": {"method": "r²SCAN", "program": "dft", "energy_above_hull_meV_per_atom": 90, "magnetic_order": "none"}, "notes_on_the_results": {"notes": ["The plasma frequency is 4.60 eV in the ab plane and 3.97 along c, with a root mean square of 4.40. On their own k-mesh, these sums have 0.50 states per eV and atom at the Fermi level.", "The resistivity times λ is 13.2 × 10⁻¹⁶ Ω m² in the ab plane and 16.2 along c, with a harmonic mean of 14.1."]}, "run_times": {"this_property": ["r²SCAN single point with band energies, 3 runs (5 atoms, 512 k-points): from 14 s (bands at 89 k-points) to 28 s (bands at 320 k-points) on 4 vCPUs (Intel Xeon), summing to 68 s.", "BoltzTraP2, band interpolation and Boltzmann transport, 2 runs (5 atoms, 4 bands): 7 s (89 irreducible k-points) and 9 s (264 irreducible k-points) on 4 vCPUs (AMD EPYC).", "Together these used 5.6 vCPU-minutes."]}}